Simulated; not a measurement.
{"title": "Si₂H₆(g) → Si₂H₅* + H*, at neighbouring atoms of two dimers in one row (bare Ge and bare Ge) on Ge(001)-2×1", "sort": "dissociative adsorption", "process": "epitaxy on Ge from the vapour, or its doping, pretreatment or contamination", "equation": "Si₂H₆(g) → Si₂H₅* + H*", "surface": "Ge(001)-2×1: rows of dimers, eight to a cell. It is clean. The site is neighbouring atoms of two dimers in one row (Ge and Ge), which are bare. In the equation, * marks a group on the surface.", "molecules": ["disilane"], "series": [{"series": "dissociative adsorption, as the crystal changes (reaction: Si₂H₆(g) → Si₂H₅* + H*; face: (001)-2×1; cover of the other sites: none; site: neighbouring atoms of two dimers in one row)", "what_changes": "the crystal", "here": "Ge, at neighbouring atoms of two dimers in one row (bare Ge and bare Ge)"}, {"series": "dissociative adsorption, as the reaction changes (crystal: Ge; face: (001)-2×1; cover of the other sites: none; at neighbouring atoms of two dimers in one row (bare Ge and bare Ge))", "what_changes": "the reaction", "here": "Si₂H₆(g) → Si₂H₅* + H*"}, {"series": "dissociative adsorption, as the site changes (reaction: Si₂H₆(g) → Si₂H₅* + H*; crystal: Ge; face: (001)-2×1; cover of the other sites: none)", "what_changes": "the site", "here": "at neighbouring atoms of two dimers in one row (bare Ge and bare Ge)"}, {"series": "dissociative adsorption, as the site's atoms change (reaction: Si₂H₆(g) → Si₂H₅* + H*; crystal: Ge; face: (001)-2×1; cover of the other sites: none; site: neighbouring atoms of two dimers in one row)", "what_changes": "the site's atoms", "here": "at neighbouring atoms of two dimers in one row (bare Ge and bare Ge)"}], "method": {"slab": "The slab has 7 atomic layers, and was built at the bulk's r²SCAN+rVV10 lattice constants. Its lowest two layers are held, as is the underside's ending of H. The top's reconstruction and cover were chosen, and weren't tested against others. For this record DFT relaxed all but the 64 held atoms of the slab's 144 (Ge₁₁₂H₃₂), in a periodic cell of 16.00 by 16.00 Å at 90° (2.56 nm²) that is 27.5 Å high.", "dft": "Plane-wave PAW DFT in our DFT code, with a cutoff of 510 eV (around which the plane waves fade out), the single k-point (0.25, 0.25), Gaussian smearing of 0.02 eV and a dipole correction. Each gas is one molecule in a box, at the same cutoff. Structures were converged on r²SCAN+rVV10's own forces, to 0.03 eV/Å unless a doubt says otherwise, by our optimiser, in which a learned potential only chooses the next point. Each energy is then a single point with a search for lower electronic states, magnetic ones included. The values in HSE06-D3(BJ), rev-vdW-DF2 and RPBE are such single points on r²SCAN+rVV10's structures, and not those methods' own minima or saddles. RPBE has no dispersion term, so can put a state that dispersion binds, as it does a large adsorbed molecule, far too high. The values on a finer k-mesh are single points on the same structures. VASP 6.6.1 repeated r²SCAN+rVV10's single points, with its own PAW datasets and a cutoff of 600 eV.", "search": "Paths were searched with the potential PET-MAD (PET-MAD-S 1.6, learned from r²SCAN without spin), with D3(BJ) added. From 2 choices of reacting atoms it relaxed 445 poses with the bonds half made, tried to climb from 66 of them to saddles, and drove the bonds from 40 other starts, and found 57 paths, repeats included. 8 of the lowest paths were then tried in DFT. The record gives one that runs downhill from the gas if there is one, and otherwise the lowest, preferring those without side reactions. Each saddle has a negative curvature in DFT, and was followed down on both sides. A lower path, or another reaction altogether, may exist. Any barrier between the gas and the path's start wasn't searched for in DFT.", "zero_point_terms": "They are harmonic, from the vibrations of 15 atoms at and around the reacting bonds, with all the others held. Each is for r²SCAN+rVV10's own states, and needn't suit a method whose value is between others.", "warnings": "The optimiser's points go through the program's interface for dynamics, which can warn of a trajectory's energy whenever the search jumps to an unrelated structure. A real change of electronic state at a given structure shows against its single point, and is then listed as a doubt."}, "known_errors": ["This sort of step missed our check against measurements. Against 3 measured activation energies of hydrides' and HCl's sticking on Si(001) and Ge(001), with zero-point terms added and the lowest of our mechanisms for each, r²SCAN+rVV10 was off by 0.33 eV on average (98% of their mean size), and too low in each. On the same structures the error was 0.26 eV (77%) in HSE06-D3(BJ), 0.21 eV (62%) in rev-vdW-DF2, 0.19 eV (57%) in RPBE. An apparent activation energy of sticking is only a rough measure of the saddle's energy from the gas.", "In 94 random steps of this kind, a second search with two to four times the tries found a path more than 0.1 eV lower, or one with no barrier, in 6, where barriers averaged 1.0 eV. Six slower ones hadn't ended, and neither search can find a mechanism that wasn't among its routes.", "On our structures, mostly of non-metals, VASP's single points repeated 133 of r²SCAN+rVV10's barriers to 0.008 eV on average (1% of their mean size), and 159 reaction energies to 0.012 eV (1%). A finer k-mesh moved such values by under 0.01 eV on average (under 1%), and by 0.17 eV at most.", "Energies are electronic ones, extrapolated to no smearing, with no zero-point, thermal or entropy terms and no spin–orbit coupling. They hold for this slab and coverage, and the slab's size wasn't varied for this case."], "reacting_bonds": {"site_and_mechanism": "Si₂H₅ goes to a surface Ge atom and H to the other", "bonds_to_form": ["Si146–Ge15", "H147–Ge11"], "bonds_to_break": ["Si146–H147"]}, "outcome": "One saddle was found on the path.", "values": [{"quantity": "barrier", "definition": "The energy of the saddle less that of the adsorbed complex. The path itself starts 0.09 eV above the latter, and no barrier between those two was calculated.", "eV": {"r²SCAN+rVV10": 0.45, "HSE06-D3(BJ)": 0.62, "rev-vdW-DF2": 0.56, "RPBE": 0.5, "r²SCAN+rVV10 on a finer k-mesh": 0.45, "r²SCAN+rVV10 in VASP": 0.45}, "agreement": "The slab's 3 methods with dispersion span 0.17 eV, or 38% of r²SCAN+rVV10's value.", "zero_point_term_to_add_eV": {"r²SCAN+rVV10": -0.07}}, {"quantity": "saddle's energy from the gas", "definition": "The energy of the saddle less that of the reactants apart. It's negative where the saddle lies below the gas's level.", "eV": {"r²SCAN+rVV10": -0.1, "HSE06-D3(BJ)": -0.11, "rev-vdW-DF2": 0.09, "RPBE": 0.75, "r²SCAN+rVV10 on a finer k-mesh": -0.1, "r²SCAN+rVV10 in VASP": -0.11}, "agreement": "The slab's 3 methods with dispersion disagree on the sign, and span 0.20 eV. RPBE, without dispersion, has the opposite sign to r²SCAN+rVV10.", "zero_point_term_to_add_eV": {"r²SCAN+rVV10": -0.05}}, {"quantity": "reverse barrier", "definition": "The energy of the saddle less that of the path's end.", "eV": {"r²SCAN+rVV10": 1.39, "HSE06-D3(BJ)": 1.49, "rev-vdW-DF2": 1.2, "RPBE": 1.27, "r²SCAN+rVV10 on a finer k-mesh": 1.4, "r²SCAN+rVV10 in VASP": 1.39}, "agreement": "The slab's 3 methods with dispersion span 0.29 eV, or 21% of r²SCAN+rVV10's value.", "zero_point_term_to_add_eV": {"r²SCAN+rVV10": -0.06}}, {"quantity": "largest rise", "definition": "Each method's own largest rise from one state to a later one, between the reactants and the products, among the states that it calculated. In r²SCAN+rVV10 it's from the adsorbed complex to the saddle.", "eV": {"r²SCAN+rVV10": 0.45, "HSE06-D3(BJ)": 0.62, "rev-vdW-DF2": 0.56, "RPBE": 0.75, "r²SCAN+rVV10 on a finer k-mesh": 0.45, "r²SCAN+rVV10 in VASP": 0.45}, "agreement": "The slab's 3 methods with dispersion span 0.17 eV, or 38% of r²SCAN+rVV10's value.", "zero_point_term_to_add_eV": {"r²SCAN+rVV10": -0.07}}, {"quantity": "adsorption energy", "definition": "The energy of the adsorbed complex less that of the reactants apart. It's negative where the gas binds, before it reacts. Only places near the reacting sites were searched.", "eV": {"r²SCAN+rVV10": -0.55, "HSE06-D3(BJ)": -0.73, "rev-vdW-DF2": -0.47, "RPBE": 0.24, "r²SCAN+rVV10 on a finer k-mesh": -0.55, "r²SCAN+rVV10 in VASP": -0.57}, "agreement": "The slab's 3 methods with dispersion agree on the sign, and span 0.26 eV, or 47% of r²SCAN+rVV10's value. RPBE, without dispersion, has the opposite sign to r²SCAN+rVV10.", "zero_point_term_to_add_eV": {"r²SCAN+rVV10": 0.02}}, {"quantity": "reaction energy", "definition": "The energy of the path's end less that of the reactants apart. It's negative where the step releases energy. The product is the minimum in which this path ends, and may not be the lowest.", "eV": {"r²SCAN+rVV10": -1.5, "HSE06-D3(BJ)": -1.61, "rev-vdW-DF2": -1.11, "RPBE": -0.52, "r²SCAN+rVV10 on a finer k-mesh": -1.5, "r²SCAN+rVV10 in VASP": -1.51}, "agreement": "The slab's 3 methods with dispersion agree on the sign, and span 0.50 eV, or 33% of r²SCAN+rVV10's value. RPBE, without dispersion, has the same sign as r²SCAN+rVV10.", "zero_point_term_to_add_eV": {"r²SCAN+rVV10": 0.01}}, {"quantity": "reaction energy to the lowest product found", "definition": "The same equation's energy, to the lowest product of a separate search over sites and conformers, which a learned potential proposed and DFT relaxed. No path to that product was calculated. This case's series take this value. Its route or site, before it relaxed: Si₂H₅ goes to a surface Ge atom and H to the other. In it Ge11 is bonded to H147, Ge27, Ge23 and Ge12; Ge15 is bonded to Si146, Ge31, Ge27 and Ge16; Si146 is bonded to H149, H148, Si145 and Ge15; H147 is bonded to Ge11.", "eV": {"r²SCAN+rVV10": -1.59, "HSE06-D3(BJ)": -1.72, "rev-vdW-DF2": -1.24, "RPBE": -0.59, "r²SCAN+rVV10 on a finer k-mesh": -1.59, "r²SCAN+rVV10 in VASP": -1.6}, "agreement": "The slab's 3 methods with dispersion agree on the sign, and span 0.48 eV, or 30% of r²SCAN+rVV10's value. RPBE, without dispersion, has the same sign as r²SCAN+rVV10."}], "rate_constants": {"about": "log₁₀ of rates in s⁻¹ over one saddle at one site, by harmonic transition-state theory. Each takes its method's energies, and r²SCAN+rVV10's quantum vibrations of the atoms that the zero-point terms cover, with those under 50 cm⁻¹ raised to that. The spread is that of the methods with dispersion. It isn't the whole error, since tunnelling, other paths, anharmonic motion and the other atoms' entropy are left out. None is given where a barrier is too low for the theory, or from a molecule that the method binds by under 3kT. They haven't been checked against measurements, and aren't rates of growth or etching.", "tables": [{"of": "From the gas over the saddle. It's for a free site and an ideal gas at 1 Torr, and holds while adsorbed molecules mostly desorb again. None is given where they would mostly fill the site.", "rates": [{"celsius": 300, "log10_per_second": {"r²SCAN+rVV10": 1.8, "HSE06-D3(BJ)": 1.9, "rev-vdW-DF2": 0.2, "RPBE": -5.6}, "spread_in_decades": 1.7}, {"celsius": 400, "log10_per_second": {"r²SCAN+rVV10": 1.7, "HSE06-D3(BJ)": 1.8, "rev-vdW-DF2": 0.3, "RPBE": -4.6}, "spread_in_decades": 1.5}, {"celsius": 500, "log10_per_second": {"r²SCAN+rVV10": 1.7, "HSE06-D3(BJ)": 1.7, "rev-vdW-DF2": 0.4, "RPBE": -3.9}, "spread_in_decades": 1.3}]}, {"of": "From the adsorbed complex over the saddle. The molecule can desorb instead, so this doesn't rank gases by how readily they react.", "rates": [{"celsius": 300, "log10_per_second": {"r²SCAN+rVV10": 8.2, "HSE06-D3(BJ)": 6.7, "rev-vdW-DF2": 7.2, "RPBE": null}, "spread_in_decades": 1.5}, {"celsius": 400, "log10_per_second": {"r²SCAN+rVV10": 8.6, "HSE06-D3(BJ)": 7.4, "rev-vdW-DF2": 7.8, "RPBE": null}, "spread_in_decades": 1.2}, {"celsius": 500, "log10_per_second": {"r²SCAN+rVV10": 9.0, "HSE06-D3(BJ)": 7.9, "rev-vdW-DF2": 8.3, "RPBE": null}, "spread_in_decades": 1.1}]}, {"of": "Backwards from the path's end over the saddle.", "rates": [{"celsius": 300, "log10_per_second": {"r²SCAN+rVV10": 0.5, "HSE06-D3(BJ)": -0.4, "rev-vdW-DF2": 2.2, "RPBE": 1.6}, "spread_in_decades": 2.6}, {"celsius": 400, "log10_per_second": {"r²SCAN+rVV10": 2.3, "HSE06-D3(BJ)": 1.5, "rev-vdW-DF2": 3.7, "RPBE": 3.2}, "spread_in_decades": 2.2}, {"celsius": 500, "log10_per_second": {"r²SCAN+rVV10": 3.6, "HSE06-D3(BJ)": 2.9, "rev-vdW-DF2": 4.8, "RPBE": 4.4}, "spread_in_decades": 1.9}]}]}, "notes": ["HSE06-D3(BJ)'s values are less sure, since the program warned of the path's end and the adsorbed complex (dispersion reference change)."], "states": {"about": "All of these are r²SCAN+rVV10's, unless a key names another method. An atom's number is its place in the cell, and a bonded neighbour is any atom within about 1.3 times the sum of the covalent radii, which at a saddle can be a mere contact. Energies count from the surface before the step, with any arriving gas far away. An imaginary wavenumber is from DFT's curvature along a direction that the optimiser's model gave, so its size is a lower limit. Stiff vibrations are the harmonic ones above 1300 cm⁻¹, of the atoms around the reacting bonds alone. Bader's charges are left out where their basins were doubtful, and on a slab with covalent bonds between like atoms, where their signs can mislead. Löwdin's are on another scale, and are too positive by the electrons that their orbitals miss, as their mean shows. A slab's gap and edges are those of the whole thin slab at its k-points, surface states and underside included, so they aren't the material's own. Those points omit Γ, so they can overstate even the slab's gap, and serve only to compare states. Where a molecule has no bound empty level, its LUMO is a state of its box. The dipole is the whole cell's, and is positive where its positive end is on top.", "in_order": [{"state": "the surface before the step", "is": "a minimum", "bonded_neighbours_Å": {"Ge11": "Ge27 2.44, Ge23 2.44, Ge12 2.53", "Ge15": "Ge27 2.53, Ge16 2.53, Ge31 2.53"}, "loewdin_charges_e": {"Ge11": 0.2, "Ge15": -0.09, "mean of all atoms": 0.03}, "gap_eV": {"r²SCAN+rVV10": 0.72, "HSE06-D3(BJ)": 1.07}, "band_edges_from_the_vacuum_eV": {"r²SCAN+rVV10": {"highest_filled": -5.14, "lowest_empty": -4.41}, "HSE06-D3(BJ)": {"highest_filled": -5.23, "lowest_empty": -4.15}}, "dipole_e_Å": -0.1}, {"state": "the arriving gas", "is": "a molecule of Si₂H₆", "lengths_Å": {"Si146–H147": 1.48}, "stiff_vibrations_per_cm": [2209, 2214, 2215, 2216, 2224, 2225], "bonded_neighbours_Å": {"Si146": "H149 1.48, H148 1.48, H147 1.48, Si145 2.34", "H147": "Si146 1.48"}, "loewdin_charges_e": {"Si146": 0.4, "H147": -0.07, "mean of all atoms": 0.05}, "homo_lumo_gap_eV": {"r²SCAN+rVV10": 7.19, "HSE06-D3(BJ)": 7.45}}, {"state": "the adsorbed complex", "is": "a minimum off the path, the lowest that was found with the gas whole, which may lie at another site", "energy_eV": -0.55, "lengths_Å": {"Si146–H147": 1.54, "H147–Ge11": 1.96, "Si146–Ge11": 3.22}, "stiff_vibrations_per_cm": [1862, 2209, 2212, 2222, 2225, 2237], "bonded_neighbours_Å": {"Ge11": "H147 1.96, Ge23 2.46, Ge27 2.46, Ge12 2.57", "Si146": "H149 1.48, H148 1.48, H147 1.54, Si145 2.34", "H147": "Si146 1.54, Ge11 1.96"}, "loewdin_charges_e": {"Ge11": 0.18, "Si146": 0.46, "H147": -0.08, "mean of all atoms": 0.03}, "gap_eV": {"r²SCAN+rVV10": 0.74, "HSE06-D3(BJ)": 1.09}, "dipole_e_Å": 0.16}, {"state": "the path's start", "is": "a minimum", "energy_eV": -0.46, "lengths_Å": {"Si146–Ge15": 3.71, "H147–Ge11": 3.1, "Si146–H147": 1.48}}, {"state": "the saddle", "is": "a saddle", "energy_eV": -0.1, "lengths_Å": {"Si146–Ge15": 2.73, "H147–Ge11": 1.8, "Si146–H147": 1.75}, "angles_deg": {"H147–Si146–Ge15": 77, "Si146–H147–Ge11": 151}, "imaginary_wavenumber_per_cm": 231, "stiff_vibrations_per_cm": [1744, 2119, 2176, 2189, 2202], "bonded_neighbours_Å": {"Ge11": "H147 1.80, Ge27 2.43, Ge23 2.51, Ge12 2.58", "Ge15": "Ge27 2.43, Ge16 2.52, Ge31 2.52, Si146 2.73", "Si146": "H149 1.49, H148 1.50, H147 1.75, Si145 2.35, Ge15 2.73", "H147": "Si146 1.75, Ge11 1.80"}, "loewdin_charges_e": {"Ge11": 0.12, "Ge15": -0.07, "Si146": 0.34, "H147": -0.08, "mean of all atoms": 0.03}, "gap_eV": {"r²SCAN+rVV10": 0.77, "HSE06-D3(BJ)": 1.12}, "dipole_e_Å": 0.05, "other_bonds_since_the_reactants": "Ge16–H151 formed"}, {"state": "the path's end", "is": "a minimum", "energy_eV": -1.5, "lengths_Å": {"Si146–Ge15": 2.39, "H147–Ge11": 1.55, "Si146–H147": 4.06}, "stiff_vibrations_per_cm": [1833, 2020, 2196, 2210, 2212, 2227], "bonded_neighbours_Å": {"Ge11": "H147 1.55, Ge27 2.45, Ge23 2.46, Ge12 2.58", "Ge15": "Si146 2.39, Ge31 2.45, Ge27 2.46, Ge16 2.51", "Si146": "H148 1.49, H149 1.49, Si145 2.34, Ge15 2.39", "H147": "Ge11 1.55"}, "loewdin_charges_e": {"Ge11": 0.06, "Ge15": -0.03, "Si146": 0.29, "H147": -0.03, "mean of all atoms": 0.03}, "gap_eV": {"r²SCAN+rVV10": 0.75, "HSE06-D3(BJ)": 1.1}, "dipole_e_Å": 0.18}]}, "structures": {"about": "Positions in Å of the reacting groups and the atoms that hold them, with the vacuum along +z. The slab is periodic in its plane, so two bonded atoms may be printed a cell apart. The minima and saddles are r²SCAN+rVV10's.", "the path's start": "Ge11 9.00 8.01 14.92; Ge12 11.40 8.01 15.73; Ge15 8.61 12.01 15.73; Ge16 11.06 11.99 15.00; Ge23 8.09 5.88 14.13; Ge27 8.10 10.13 14.12; Ge31 8.10 13.88 14.12; Si145 11.32 11.96 18.16; Si146 9.85 10.24 18.74; H147 9.21 9.61 17.56; H148 10.60 9.20 19.49; H149 8.80 10.81 19.63; H150 12.53 12.00 19.02; H151 11.91 11.73 16.76; H152 10.70 13.31 18.12", "the saddle": "Ge11 8.91 8.13 15.19; Ge12 11.42 8.06 15.77; Ge15 8.69 11.78 15.38; Ge16 11.16 11.96 14.95; Ge23 8.09 5.95 14.24; Ge27 8.13 9.99 13.84; Ge31 8.06 13.91 14.17; Si145 10.68 11.88 18.02; Si146 8.84 10.44 17.75; H147 8.47 9.17 16.59; H148 9.25 9.29 18.62; H149 7.66 11.04 18.42; H150 11.64 11.74 19.15; H151 11.62 11.68 16.79; H152 10.26 13.30 17.88", "the path's end": "Ge11 8.82 7.98 15.37; Ge12 11.36 8.01 15.81; Ge15 8.72 11.98 15.26; Ge16 11.21 11.98 14.91; Ge23 8.13 5.96 14.15; Ge27 8.10 9.92 14.07; Ge31 8.07 14.02 14.05; Si145 10.85 12.37 18.15; Si146 8.61 11.94 17.64; H147 8.08 8.01 16.73; H148 8.20 10.59 18.12; H149 7.72 12.97 18.23; H150 11.47 11.69 19.31; H151 11.62 11.84 16.92; H152 11.14 13.82 18.17"}, "run_times": ["relaxations with the learned potential PET-MAD and D3(BJ) (144 atoms): 27 s on 8 vCPUs (AMD EPYC).", "r²SCAN+rVV10 relaxation in our DFT code, with the learned potential PET-MAD choosing the steps, 11 runs (144 to 154 atoms): 70 to 1,774 s each on 16 vCPUs (AMD EPYC, Intel Xeon).", "r²SCAN+rVV10 single point in our DFT code, with a search for lower electronic states, 12 runs (144 to 152 atoms): 153 to 627 s each on 16 vCPUs (AMD EPYC, Intel Xeon).", "search for the step's paths with the learned potential PET-MAD and D3(BJ) (152 atoms): 5,875 s on 16 vCPUs (Intel Xeon).", "r²SCAN+rVV10 relaxation of a molecule in our DFT code, with the learned potential PET-MAD choosing the steps (8 atoms): 16 s on 8 vCPUs (AMD EPYC).", "r²SCAN+rVV10 single point of a molecule in our DFT code, with a search for lower electronic states, 2 runs (8 atoms): 19 to 25 s each on 8 vCPUs (AMD EPYC).", "r²SCAN+rVV10 search for saddles and their ends in our DFT code, with the learned potential PET-MAD choosing the steps (152 atoms): 4,109 s on 16 vCPUs (AMD EPYC).", "search for the lowest product with the learned potential PET-MAD and D3(BJ) (152 atoms): 513 s on 16 vCPUs (AMD EPYC).", "rev-vdW-DF2 single point in our DFT code, with a search for lower electronic states, 2 runs (144 to 152 atoms): 159 to 304 s each on 16 vCPUs (AMD EPYC, Intel Xeon 6975P-C).", "RPBE single point in our DFT code, with a search for lower electronic states, 2 runs (144 to 152 atoms): 130 to 408 s each on 16 vCPUs (AMD EPYC, AMD EPYC 9755).", "HSE06-D3(BJ) single point in our DFT code, with a search for lower electronic states (152 atoms): 42 s on one H100.", "r²SCAN+rVV10 single point in our DFT code, with a search for lower electronic states, 2 runs (144 to 152 atoms): 751 to 797 s each on 60 vCPUs (AMD EPYC, Intel Xeon).", "rev-vdW-DF2 single point of a molecule in our DFT code, with a search for lower electronic states (8 atoms): 11 s on 8 vCPUs (AMD EPYC).", "RPBE single point of a molecule in our DFT code, with a search for lower electronic states (8 atoms): 6 s on 8 vCPUs (AMD EPYC).", "HSE06-D3(BJ) single point of a molecule in our DFT code, with a search for lower electronic states (8 atoms): 13 s on 8 vCPUs (AMD EPYC).", "HSE06-D3(BJ) single point in our DFT code, with a search for lower electronic states (144 atoms): 44 s on one H200.", "rev-vdW-DF2 single points on 3 structures in our DFT code, with a search for lower electronic states (152 atoms): 1,190 s on 16 vCPUs (Intel Xeon).", "RPBE single points on 3 structures in our DFT code, with a search for lower electronic states (152 atoms): 1,174 s on 16 vCPUs (Intel Xeon).", "a run of our DFT code that needed more memory (152 atoms): 702 s on 16 vCPUs (Intel Xeon).", "HSE06-D3(BJ) single points on 3 structures in our DFT code, with a search for lower electronic states (152 atoms): 6,258 s on 32 vCPUs (Intel Xeon).", "r²SCAN+rVV10 single points on 3 structures in our DFT code, with a search for lower electronic states (152 atoms): 4,144 s on 60 vCPUs (Intel Xeon).", "r²SCAN+rVV10 force constants by finite differences in our DFT code, 4 runs (144 to 152 atoms): 954 to 3,332 s each on 16 vCPUs (AMD EPYC, Intel Xeon).", "r²SCAN+rVV10 force constants by finite differences in our DFT code (8 atoms): 80 s on 8 vCPUs (AMD EPYC)."]}